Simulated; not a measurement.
{"formula": "Ni15Zn4Sn", "space_group": "P4/mmm", "property": "Mössbauer parameters", "of": {"nucleus": "119Sn"}, "method": {"name": "r²SCAN", "program": "dft", "known_error": "In our tests its isomer shifts missed 27 measured ones by 0.12 mm/s on average, and its splittings were typically a quarter off, and too large for tin(II)."}, "notes": ["The parameters are for atoms at rest. Velocities are for the γ ray of 23.87 keV. The splitting has the sign of eQVzz, for the excited level's tabulated quadrupole moment Q of −132 mb (Stone, IAEA, INDC(NDS)-0833, 2021).", "The hyperfine field rests on the calculated magnetic order, leaves out its orbital and dipolar parts, and isn't given as a value. At Sb in Pd₂MnSb it was 15% too large (Phys. Rev. C 13, OSTI 7362589).", "The isomer shift is against CaSnO₃ or SnO₂, from the density at the nucleus by a straight line that is fitted to the measured shifts of 27 sites. How well it ranks similar crystals hasn't been tested.", "Spin–orbit coupling is left out, which can move the gradients at and beside Sn. In our tests it moved some heavy elements' by next to nothing, and Bi's in Bi₂Se₃ by over half.", "The gradients are those of the magnetic state, whose order, uneven filling of the orbitals or slight distortion can give a site a gradient or an asymmetry that the structure's symmetry forbids.", "The remaining notes are on the crystal's structure and ground state.", "r²SCAN can give a metal moments that are too large, or that the real one lacks, and can choose the wrong order."], "caution": "The crystal's structure or ground state is in some doubt; see the notes after the results.", "values": {"sites": {"Sn": {"isomer_shift_mm_per_s": 1.39, "quadrupole_splitting_mm_per_s": -0.1, "Vzz_1e21_V_per_m2": 1.17, "asymmetry": 0, "Vzz_axis": "along c", "contact_hyperfine_field_T": null}}}, "structure": {"cell": {"a": 3.585, "c": 17.642}, "sites": [["Ni", "1a", 0, 0, 0], ["Ni", "2e", 0, 0.5, 0.5], ["Ni", "2g", 0, 0, 0.2055], ["Ni", "2g", 0, 0, 0.402], ["Ni", "4i", 0, 0.5, 0.1081], ["Ni", "4i", 0, 0.5, 0.304], ["Zn", "2h", 0.5, 0.5, 0.2064], ["Zn", "2h", 0.5, 0.5, 0.402], ["Sn", "1c", 0.5, 0.5, 0]], "relaxed_in": "r²SCAN", "starting_structure": "a calculated one from the Alexandria database"}, "ground_state": {"method": "r²SCAN", "program": "dft", "energy_above_hull_meV_per_atom": 26, "magnetic_order": "ferromagnetic", "kind_of_order_is_decided_in_this_method": false}, "notes_on_the_results": {"notes": ["At Sn the calculation gives a contact hyperfine field of +4.4 T, counted as positive along the crystal's net spin moment.", "By Löwdin's projections, Sn's valence shell holds 1.46 s and 3.10 p electrons, of which the p orbital along the axis of Vzz holds 1.06 electrons, and the two across it 1.02 each on average. These counts move charge from anions to cations, so they compare only between sites with like neighbours, and to about 0.03 electron. In our tests an imbalance of under 0.2 electron followed the gradient poorly. In a few test crystals an s electron was worth about +3.6 mm/s of shift, and a p electron −0.4.", "The remaining notes are on the crystal's structure and ground state.", "The magnetic order is undecided, since the lowest states are too close to rank with confidence."]}, "run_times": {"this_property": ["r²SCAN single point with electric field gradients, 2 runs (20 atoms, spin-polarised): 97 s (392 k-points) and 3.0 min (900 k-points) on 16 vCPUs (Intel Xeon).", "r²SCAN single point (20 atoms, 968 k-points, spin-polarised): 5.9 min on 16 vCPUs (Intel Xeon).", "Together these used 2.8 vCPU-hours."]}}